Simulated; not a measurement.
{"material": "BeCu on Ge(001)", "family": "metallic compounds on silicon and germanium", "design": {"semiconductor": "Ge", "face": "(001)", "contact": "BeCu"}, "name": "BeCu on Ge(001)", "semiconductor": "Ge", "semiconductor_face": "(001)", "contact": "BeCu", "contact_structure": "relaxed from COD 9008807", "contact_space_group": "Pm-3m", "spin": "none, so any magnetic order is left out", "terminating_element": null, "segregated_element": null, "method": "Periodic cells of alternating semiconductor and contact, each with two interfaces and its own orientation of the contact, which takes the strain. The learned potential PET-MAD chose each cell's endings and arrangement. Our DFT code then relaxed all but the semiconductor's middle in r²SCAN (PAW, 480 eV). A barrier joins r²SCAN's Fermi level to the bulk's HSE06 band edges through the electrostatic potential in that middle, with spin–orbit coupling in the valence edge. It and the interface energy are means of the cell's two interfaces. The interface energy is against the bulk semiconductor and the strained contact, whose strain energy is the learned potential's, at the chemical potentials given, which are in the middle of any range that is left free, and against the pure element for any added atoms. That with no reservoir has each cell at the potentials that favour it least, of those that the two crystals allow. A relaxation has settled once its forces are under 0.12 eV/Å and the next step promises under 0.03 eV, or once they are under 0.35 eV/Å and two steps have gained under 0.03 eV.", "check_against_measurements": {"summary": "This method failed its comparison with measurements on such contacts. Against published barriers of 12 compound contacts on Si and Ge, half of them sputtered nitrides and most with one reading, it was 0.30 eV off (root mean square). The difference between two contacts was 0.36 eV off, which is worse than the 0.26 eV of predicting none, and had the right sign in only 7 of 18 pairs that differ by 0.2 eV or more. Three of the nitrides, including the worst miss, had an amorphous layer at the interface, which the calculation lacks, but it fails without them too. SiGe and interface energies are unchecked. So these values are this method's, and aren't known to be a real contact's.", "properties": {}}, "known_limit": "In the comparison with measurements, six of the seven contacts on Ge whose electron barriers were calculated under 0.35 eV measure 0.49 to 0.60 eV. So a low calculated electron barrier on Ge, or a high one for holes, is probably not a real contact's.", "notes": ["every interface is clean and at 0 K; the search lets the outer 3 to 4 Å of each crystal mix, which for a reactive metal can take up most or all of the contact, as that may be only 11 Å thick", "the search is short and can miss the lowest arrangement, and the barriers have no image lowering or band bending", "the k-mesh is shifted to leave out the zone's centre, so states at a band's very edge aren't sampled; a negative barrier means that the Fermi level lies in the band, and its size is rough", "VASP supplied the band edges' small steps from the k-mesh to the true extrema, and the spin–orbit shift"], "electron_barrier_eV": 0.58, "hole_barrier_eV": 0.07, "hse06_band_gap_eV": 0.65, "interface_energy_J_per_m2": 1.27, "interface_energy_with_no_reservoir_J_per_m2": 1.36, "values_are": "means over the cells", "cells_without_a_result": 0, "barrier_standard_error_eV": 0.08, "barrier_standard_error_is": "from the 0.14 eV by which such a contact's cells usually scatter", "chemical_potentials_against_the_elements_eV": {"Ge": 0.0, "Be": -0.11, "Cu": -0.11}, "cells": [{"contact_face": "(100)", "contact_strains_percent": [0.1, 0.1], "area_angstrom2": 64.4, "formula": "Be45Cu54Ge62", "electron_barrier_eV": 0.57, "hole_barrier_eV": 0.08, "interface_energy_J_per_m2": 1.28, "k_mesh": [4, 4, 1], "largest_force_eV_per_angstrom": 0.044, "relaxation_settled": true, "thickest_mixed_layer_angstrom": 0.0, "contact_atoms": 99, "contact_atoms_over_3.6_angstrom_from_the_semiconductors": 75, "structure_from_the_learned_potential": {"lattice_angstrom": [[8.027, 0.0, 0.0], [0.0, 8.027, 0.0], [-2.789, -3.918, 37.267]], "species": ["Cu", "Cu", "Cu", "Cu", "Cu", "Cu", "Cu", "Cu", "Cu", "Be", "Be", "Be", "Be", "Be", "Be", "Be", "Be", "Be", "Cu", "Cu", "Cu", "Cu", "Cu", "Cu", "Cu", "Cu", "Cu", "Ge", "Ge", "Ge", "Ge", "Ge", "Ge", "Ge", "Ge", "Ge", "Ge", "Ge", "Ge", "Ge", "Ge", "Ge", "Ge", "Ge", "Ge", "Ge", "Ge", "Ge", "Ge", "Ge", "Ge", "Ge", "Ge", "Ge", "Ge", "Ge", "Ge", "Ge", "Ge", "Ge", "Ge", "Ge", "Ge", "Ge", "Ge", "Ge", "Ge", "Ge", "Ge", "Ge", "Ge", "Ge", "Ge", "Ge", "Ge", "Ge", "Ge", "Ge", "Ge", "Ge", "Ge", "Ge", "Ge", "Ge", "Ge", "Ge", "Ge", "Ge", "Ge", "Cu", "Cu", "Cu", "Cu", "Cu", "Cu", "Cu", "Cu", "Cu", "Be", "Be", "Be", "Be", "Be", "Be", "Be", "Be", "Be", "Cu", "Cu", "Cu", "Cu", "Cu", "Cu", "Cu", "Cu", "Cu", "Be", "Be", "Be", "Be", "Be", "Be", "Be", "Be", "Be", "Cu", "Cu", "Cu", "Cu", "Cu", "Cu", "Cu", "Cu", "Cu", "Be", "Be", "Be", "Be", "Be", "Be", "Be", "Be", "Be", "Cu", "Cu", "Cu", "Cu", "Cu", "Cu", "Cu", "Cu", "Cu", "Be", "Be", "Be", "Be", "Be", "Be", "Be", "Be", "Be"], "cartesian_positions_angstrom": [[1.36, 3.24, -14.671], [6.682, 3.241, -14.67], [4.021, 3.211, -14.675], [4.02, 0.574, -14.654], [1.339, 0.57, -14.62], [6.702, 0.569, -14.619], [1.361, 5.925, -14.614], [6.68, 5.924, -14.612], [4.02, 5.944, -14.597], [8.033, 1.953, -13.35], [5.292, 4.52, -13.331], [2.746, 4.519, -13.33], [5.341, 1.911, -13.336], [8.033, 4.53, -13.323], [2.7, 1.91, -13.333], [2.702, 7.309, -13.28], [5.337, 7.308, -13.279], [8.034, 7.265, -13.24], [1.415, 5.815, -12.063], [6.624, 5.814, -12.061], [1.341, 3.226, -11.965], [1.327, 0.683, -11.951], [6.696, 3.225, -11.966], [6.71, 0.682, -11.953], [4.02, 3.242, -11.906], [4.02, 0.592, -11.91], [4.018, 5.918, -11.861], [8.032, 7.084, -10.576], [2.573, 1.983, -10.135], [5.468, 1.981, -10.135], [5.559, 6.0, -9.926], [2.477, 6.002, -9.926], [2.1, 3.954, -8.588], [5.946, 3.954, -8.588], [5.908, 0.039, -8.564], [2.14, 0.041, -8.563], [8.034, 3.982, -7.226], [8.036, 0.038, -7.224], [4.021, 3.991, -7.052], [4.024, 0.025, -6.996], [4.014, 6.012, -5.652], [4.014, 2.02, -5.623], [0.002, 6.024, -5.765], [0.001, 2.008, -5.718], [6.02, 2.007, -4.257], [6.02, 6.02, -4.257], [2.007, 2.007, -4.257], [2.007, 6.02, -4.257], [6.02, 4.013, -2.838], [6.02, 8.027, -2.838], [2.007, 4.013, -2.838], [2.007, 8.027, -2.838], [0.0, 0.0, -1.419], [0.0, 4.013, -1.419], [4.013, 0.0, -1.419], [4.013, 4.013, -1.419], [0.0, 2.007, 0.0], [0.0, 6.02, 0.0], [4.013, 2.007, 0.0], [4.013, 6.02, 0.0], [2.007, 6.02, 1.419], [2.007, 2.007, 1.419], [6.02, 6.02, 1.419], [6.02, 2.007, 1.419], [2.007, 8.027, 2.838], [2.007, 4.013, 2.838], [6.02, 8.027, 2.838], [6.02, 4.013, 2.838], [4.013, 4.013, 4.257], [4.013, 0.0, 4.257], [8.027, 4.013, 4.257], [8.027, 0.0, 4.257], [4.012, 6.019, 5.767], [3.998, 2.006, 5.651], [8.024, 6.02, 5.72], [8.034, 2.006, 5.622], [6.038, 2.0, 6.993], [1.977, 2.003, 7.05], [6.052, 6.014, 7.225], [1.971, 6.016, 7.228], [6.056, 0.117, 8.563], [6.057, 3.882, 8.56], [1.943, 3.923, 8.587], [1.943, 0.081, 8.586], [3.993, 3.543, 9.924], [3.99, 0.463, 9.925], [7.997, 3.454, 10.131], [-0.026, 0.547, 10.132], [5.064, 6.015, 10.58], [3.902, 2.003, 11.859], [6.61, 2.004, 11.909], [1.225, 2.003, 11.907], [6.697, 7.337, 11.948], [6.697, 4.697, 11.948], [1.211, 4.682, 11.966], [1.21, 7.353, 11.97], [3.798, 7.426, 12.062], [3.796, 4.604, 12.062], [5.252, 6.015, 13.234], [5.296, 3.32, 13.272], [5.296, 0.684, 13.273], [2.519, 6.015, 13.321], [7.923, 0.679, 13.333], [7.924, 3.325, 13.332], [2.505, 0.73, 13.329], [2.505, 3.274, 13.329], [7.965, 6.015, 13.349], [3.932, 2.003, 14.593], [3.912, 7.369, 14.614], [3.912, 4.663, 14.613], [6.581, 7.347, 14.622], [6.581, 4.685, 14.62], [6.587, 2.003, 14.651], [1.197, 2.003, 14.674], [1.229, 4.665, 14.672], [1.229, 7.367, 14.673], [5.246, 3.336, 15.961], [5.246, 0.667, 15.962], [5.236, 6.016, 15.951], [2.587, 3.322, 15.96], [2.586, 0.682, 15.961], [2.583, 6.016, 15.957], [7.901, 3.35, 15.989], [7.902, 0.654, 15.99], [7.918, 6.015, 15.976], [3.913, 2.002, 17.306], [3.909, 7.357, 17.29], [3.91, 4.675, 17.286], [1.233, 2.004, 17.308], [1.24, 7.354, 17.311], [1.24, 4.676, 17.308], [6.575, 2.002, 17.316], [6.574, 7.348, 17.305], [6.572, 4.684, 17.301], [5.242, 3.336, 18.633], [5.242, 0.668, 18.636], [5.236, 6.014, 18.637], [2.582, 3.336, 18.631], [2.576, 0.67, 18.632], [2.584, 6.011, 18.632], [7.912, 3.341, 18.629], [7.917, 0.666, 18.631], [7.916, 6.011, 18.63], [3.907, 2.003, 19.984], [3.907, 7.361, 19.96], [3.914, 4.669, 19.967], [1.232, 2.008, 19.958], [1.233, 7.354, 19.952], [1.233, 4.67, 19.947], [6.584, 2.003, 19.981], [6.582, 7.358, 19.959], [6.576, 4.672, 19.966], [5.246, 3.332, 21.316], [5.246, 0.674, 21.311], [5.244, 6.013, 21.291], [2.566, 3.34, 21.303], [2.552, 0.68, 21.304], [2.579, 5.996, 21.274], [7.924, 3.341, 21.301], [7.938, 0.679, 21.301], [7.913, 5.996, 21.273]]}, "structure_relaxed_in_r2scan": {"lattice_angstrom": [[8.027, 0.0, 0.0], [0.0, 8.027, 0.0], [-2.788, -3.912, 37.245]], "species": ["Cu", "Cu", "Cu", "Cu", "Cu", "Cu", "Cu", "Cu", "Cu", "Be", "Be", "Be", "Be", "Be", "Be", "Be", "Be", "Be", "Cu", "Cu", "Cu", "Cu", "Cu", "Cu", "Cu", "Cu", "Cu", "Ge", "Ge", "Ge", "Ge", "Ge", "Ge", "Ge", "Ge", "Ge", "Ge", "Ge", "Ge", "Ge", "Ge", "Ge", "Ge", "Ge", "Ge", "Ge", "Ge", "Ge", "Ge", "Ge", "Ge", "Ge", "Ge", "Ge", "Ge", "Ge", "Ge", "Ge", "Ge", "Ge", "Ge", "Ge", "Ge", "Ge", "Ge", "Ge", "Ge", "Ge", "Ge", "Ge", "Ge", "Ge", "Ge", "Ge", "Ge", "Ge", "Ge", "Ge", "Ge", "Ge", "Ge", "Ge", "Ge", "Ge", "Ge", "Ge", "Ge", "Ge", "Ge", "Cu", "Cu", "Cu", "Cu", "Cu", "Cu", "Cu", "Cu", "Cu", "Be", "Be", "Be", "Be", "Be", "Be", "Be", "Be", "Be", "Cu", "Cu", "Cu", "Cu", "Cu", "Cu", "Cu", "Cu", "Cu", "Be", "Be", "Be", "Be", "Be", "Be", "Be", "Be", "Be", "Cu", "Cu", "Cu", "Cu", "Cu", "Cu", "Cu", "Cu", "Cu", "Be", "Be", "Be", "Be", "Be", "Be", "Be", "Be", "Be", "Cu", "Cu", "Cu", "Cu", "Cu", "Cu", "Cu", "Cu", "Cu", "Be", "Be", "Be", "Be", "Be", "Be", "Be", "Be", "Be"], "cartesian_positions_angstrom": [[1.353, 3.244, -14.652], [6.687, 3.242, -14.65], [4.019, 3.207, -14.644], [4.016, 0.568, -14.634], [1.329, 0.559, -14.609], [6.71, 0.562, -14.608], [1.36, 5.914, -14.621], [6.676, 5.916, -14.622], [4.019, 5.944, -14.592], [8.036, 1.951, -13.35], [5.294, 4.533, -13.349], [2.742, 4.528, -13.347], [5.353, 1.899, -13.354], [8.029, 4.542, -13.304], [2.679, 1.899, -13.346], [2.69, 7.296, -13.296], [5.352, 7.289, -13.297], [8.027, 7.246, -13.242], [1.443, 5.807, -12.068], [6.593, 5.8, -12.064], [1.358, 3.218, -11.974], [1.321, 0.674, -11.944], [6.679, 3.218, -11.973], [6.715, 0.678, -11.944], [4.02, 3.243, -11.937], [4.02, 0.591, -11.947], [4.017, 5.926, -11.853], [8.026, 7.026, -10.609], [2.635, 1.978, -10.14], [5.418, 1.98, -10.13], [5.55, 6.025, -9.917], [2.487, 6.021, -9.921], [2.089, 3.956, -8.601], [5.94, 3.959, -8.594], [5.888, 0.054, -8.538], [2.14, 0.05, -8.546], [8.029, 3.977, -7.224], [8.03, 0.053, -7.214], [4.012, 3.976, -7.068], [4.013, 0.034, -6.978], [4.013, 6.001, -5.661], [4.013, 2.025, -5.615], [0.0, 6.028, -5.765], [0.001, 2.011, -5.713], [6.02, 2.007, -4.257], [6.02, 6.02, -4.257], [2.007, 2.007, -4.257], [2.007, 6.02, -4.257], [6.02, 4.013, -2.838], [6.02, 8.027, -2.838], [2.007, 4.013, -2.838], [2.007, 8.027, -2.838], [0.0, 0.0, -1.419], [0.0, 4.013, -1.419], [4.013, 0.0, -1.419], [4.013, 4.013, -1.419], [0.0, 2.007, 0.0], [0.0, 6.02, 0.0], [4.013, 2.007, 0.0], [4.013, 6.02, 0.0], [2.007, 6.02, 1.419], [2.007, 2.007, 1.419], [6.02, 6.02, 1.419], [6.02, 2.007, 1.419], [2.007, 8.027, 2.838], [2.007, 4.013, 2.838], [6.02, 8.027, 2.838], [6.02, 4.013, 2.838], [4.013, 4.013, 4.257], [4.013, 0.0, 4.257], [8.027, 4.013, 4.257], [8.027, 0.0, 4.257], [4.022, 6.02, 5.764], [3.994, 2.007, 5.661], [8.029, 6.02, 5.711], [8.044, 2.006, 5.616], [6.053, 2.011, 6.978], [1.967, 2.006, 7.069], [6.073, 6.021, 7.214], [1.968, 6.019, 7.221], [6.074, 0.134, 8.537], [6.071, 3.885, 8.545], [1.949, 3.933, 8.597], [1.95, 0.078, 8.597], [4.015, 3.548, 9.926], [4.019, 0.458, 9.921], [7.998, 3.403, 10.137], [-0.034, 0.605, 10.133], [5.008, 6.022, 10.602], [3.917, 2.002, 11.858], [6.61, 1.999, 11.944], [1.235, 2.004, 11.927], [6.692, 7.336, 11.955], [6.689, 4.703, 11.954], [1.208, 4.667, 11.98], [1.209, 7.366, 11.974], [3.799, 7.461, 12.077], [3.8, 4.579, 12.076], [5.225, 6.019, 13.246], [5.282, 3.328, 13.3], [5.283, 0.677, 13.306], [2.538, 6.017, 13.313], [7.926, 0.67, 13.354], [7.922, 3.337, 13.351], [2.516, 0.736, 13.357], [2.519, 3.27, 13.352], [7.973, 6.019, 13.354], [3.937, 2.005, 14.598], [3.906, 7.375, 14.623], [3.907, 4.657, 14.621], [6.577, 7.339, 14.612], [6.577, 4.694, 14.612], [6.585, 2.005, 14.638], [1.196, 2.006, 14.663], [1.233, 4.668, 14.664], [1.235, 7.365, 14.661], [5.253, 3.325, 15.959], [5.253, 0.68, 15.954], [5.236, 6.019, 15.936], [2.577, 3.309, 15.957], [2.577, 0.694, 15.954], [2.571, 6.019, 15.936], [7.902, 3.344, 15.976], [7.902, 0.664, 15.972], [7.93, 6.015, 15.964], [3.906, 2.001, 17.311], [3.908, 7.355, 17.274], [3.908, 4.677, 17.271], [1.225, 2.002, 17.314], [1.238, 7.356, 17.297], [1.239, 4.678, 17.292], [6.584, 2.002, 17.323], [6.572, 7.345, 17.284], [6.574, 4.69, 17.281], [5.241, 3.342, 18.626], [5.244, 0.668, 18.63], [5.237, 6.012, 18.628], [2.585, 3.34, 18.627], [2.58, 0.674, 18.628], [2.584, 6.009, 18.63], [7.908, 3.343, 18.622], [7.912, 0.665, 18.625], [7.908, 6.012, 18.63], [3.904, 2.003, 19.979], [3.905, 7.361, 19.95], [3.912, 4.671, 19.965], [1.231, 2.006, 19.954], [1.23, 7.348, 19.946], [1.231, 4.676, 19.933], [6.582, 2.007, 19.984], [6.585, 7.359, 19.956], [6.58, 4.671, 19.97], [5.246, 3.339, 21.312], [5.246, 0.664, 21.311], [5.24, 6.021, 21.281], [2.562, 3.353, 21.305], [2.541, 0.664, 21.299], [2.575, 6.004, 21.279], [7.926, 3.349, 21.302], [7.946, 0.668, 21.299], [7.917, 6.006, 21.28]]}}, {"contact_face": "(100)", "contact_strains_percent": [-5.1, -5.1], "area_angstrom2": 64.4, "formula": "Be40Cu50Ge60", "electron_barrier_eV": 0.58, "hole_barrier_eV": 0.07, "interface_energy_J_per_m2": 1.29, "k_mesh": [4, 4, 1], "largest_force_eV_per_angstrom": 0.06, "relaxation_settled": true, "thickest_mixed_layer_angstrom": 0.0, "contact_atoms": 90, "contact_atoms_over_3.6_angstrom_from_the_semiconductors": 66, "structure_from_the_learned_potential": {"lattice_angstrom": [[8.027, 0.0, 0.0], [0.0, 8.027, 0.0], [-1.686, 2.739, 35.491]], "species": ["Cu", "Cu", "Cu", "Cu", "Cu", "Cu", "Cu", "Cu", "Cu", "Cu", "Be", "Be", "Be", "Be", "Be", "Be", "Be", "Be", "Be", "Be", "Cu", "Cu", "Cu", "Cu", "Cu", "Cu", "Cu", "Cu", "Cu", "Cu", "Ge", "Ge", "Ge", "Ge", "Ge", "Ge", "Ge", "Ge", "Ge", "Ge", "Ge", "Ge", "Ge", "Ge", "Ge", "Ge", "Ge", "Ge", "Ge", "Ge", "Ge", "Ge", "Ge", "Ge", "Ge", "Ge", "Ge", "Ge", "Ge", "Ge", "Ge", "Ge", "Ge", "Ge", "Ge", "Ge", "Ge", "Ge", "Ge", "Ge", "Ge", "Ge", "Ge", "Ge", "Ge", "Ge", "Ge", "Ge", "Ge", "Ge", "Ge", "Ge", "Ge", "Ge", "Ge", "Ge", "Ge", "Ge", "Ge", "Ge", "Cu", "Cu", "Cu", "Cu", "Cu", "Cu", "Cu", "Cu", "Cu", "Cu", "Be", "Be", "Be", "Be", "Be", "Be", "Be", "Be", "Be", "Be", "Cu", "Cu", "Cu", "Cu", "Cu", "Cu", "Cu", "Cu", "Cu", "Cu", "Be", "Be", "Be", "Be", "Be", "Be", "Be", "Be", "Be", "Be", "Cu", "Cu", "Cu", "Cu", "Cu", "Cu", "Cu", "Cu", "Cu", "Cu", "Be", "Be", "Be", "Be", "Be", "Be", "Be", "Be", "Be", "Be"], "cartesian_positions_angstrom": [[7.378, 3.866, -14.885], [3.365, 7.88, -14.884], [0.967, 7.068, -14.876], [4.982, 3.054, -14.875], [5.783, 0.658, -14.86], [1.769, 4.671, -14.858], [0.16, 1.459, -14.842], [4.174, 5.473, -14.84], [6.582, 6.269, -14.798], [2.568, 2.256, -14.796], [2.573, 6.286, -13.399], [0.934, 3.099, -13.395], [4.95, 7.114, -13.395], [6.588, 2.271, -13.398], [1.724, 0.604, -13.382], [5.74, 4.617, -13.383], [4.194, 1.436, -13.382], [0.178, 5.45, -13.382], [3.412, 3.876, -13.359], [7.425, 7.89, -13.358], [2.566, 2.252, -12.022], [6.579, 6.265, -12.02], [3.356, 7.91, -11.933], [1.774, 4.66, -11.923], [7.37, 3.897, -11.931], [5.786, 0.645, -11.922], [4.977, 3.015, -11.877], [0.963, 7.028, -11.876], [4.178, 5.486, -11.876], [0.164, 1.472, -11.87], [6.574, 2.057, -10.017], [2.565, 6.069, -10.016], [1.522, 2.01, -9.903], [5.528, 6.024, -9.902], [2.01, 4.058, -8.585], [6.022, 0.046, -8.586], [6.052, 4.017, -8.548], [2.039, 8.029, -8.548], [4.019, 3.945, -7.134], [8.032, 7.958, -7.135], [0.024, 4.085, -7.105], [4.037, 0.072, -7.104], [4.021, 6.015, -5.731], [4.01, 2.016, -5.642], [-0.003, 6.03, -5.642], [0.008, 2.001, -5.731], [6.02, 2.007, -4.257], [6.02, 6.02, -4.257], [2.007, 2.007, -4.257], [2.007, 6.02, -4.257], [6.02, 4.013, -2.838], [6.02, 8.027, -2.838], [2.007, 4.013, -2.838], [2.007, 8.027, -2.838], [0.0, 0.0, -1.419], [0.0, 4.013, -1.419], [4.013, 0.0, -1.419], [4.013, 4.013, -1.419], [0.0, 2.007, 0.0], [0.0, 6.02, 0.0], [4.013, 2.007, 0.0], [4.013, 6.02, 0.0], [2.007, 6.02, 1.419], [2.007, 2.007, 1.419], [6.02, 6.02, 1.419], [6.02, 2.007, 1.419], [2.007, 8.027, 2.838], [2.007, 4.013, 2.838], [6.02, 8.027, 2.838], [6.02, 4.013, 2.838], [4.013, 4.013, 4.257], [4.013, 0.0, 4.257], [8.027, 4.013, 4.257], [8.027, 0.0, 4.257], [3.999, 6.013, 5.735], [4.013, 2.01, 5.64], [8.026, 6.024, 5.639], [8.013, 2.0, 5.735], [2.073, 1.993, 7.106], [6.086, 6.007, 7.105], [1.922, 6.014, 7.135], [5.935, 2.002, 7.135], [1.994, 3.986, 8.556], [6.007, 7.999, 8.555], [2.047, 8.029, 8.58], [6.06, 4.017, 8.58], [4.017, 4.538, 9.896], [0.004, 0.521, 9.897], [4.036, 7.421, 10.015], [0.024, 3.409, 10.016], [6.492, 4.191, 11.867], [2.479, 0.177, 11.868], [7.317, 1.788, 11.882], [4.857, 0.983, 11.875], [0.844, 4.996, 11.875], [3.304, 5.8, 11.886], [1.712, 2.606, 11.94], [5.725, 6.62, 11.942], [4.088, 3.398, 11.989], [0.074, 7.411, 11.991], [5.712, 2.562, 13.34], [1.698, 6.575, 13.341], [3.273, 1.767, 13.359], [7.286, 5.779, 13.359], [6.464, 0.219, 13.371], [2.45, 4.23, 13.371], [0.075, 3.398, 13.386], [0.926, 0.998, 13.383], [4.089, 7.413, 13.387], [4.94, 5.009, 13.383], [0.08, 7.407, 14.789], [4.093, 3.393, 14.79], [3.295, 5.802, 14.824], [7.308, 1.789, 14.827], [4.889, 0.983, 14.852], [0.876, 4.995, 14.852], [2.491, 0.181, 14.854], [6.505, 4.194, 14.855], [1.687, 2.596, 14.861], [5.701, 6.61, 14.86], [6.519, 0.183, 16.285], [4.095, 7.396, 16.296], [1.681, 6.606, 16.277], [7.306, 5.814, 16.286], [5.693, 2.592, 16.279], [3.292, 1.8, 16.287], [0.871, 0.977, 16.286], [4.883, 4.991, 16.286], [2.506, 4.197, 16.285], [0.082, 3.383, 16.297], [4.897, 0.987, 17.722], [2.487, 0.181, 17.729], [0.082, 7.404, 17.75], [5.702, 6.604, 17.741], [4.094, 3.391, 17.75], [1.688, 2.59, 17.741], [7.302, 1.788, 17.749], [3.288, 5.802, 17.749], [0.884, 5.001, 17.721], [6.501, 4.195, 17.728], [6.489, 0.184, 19.188], [4.092, 7.425, 19.186], [1.681, 6.595, 19.2], [7.318, 5.787, 19.194], [5.695, 2.582, 19.197], [3.304, 1.774, 19.194], [0.891, 0.98, 19.179], [4.904, 4.994, 19.178], [2.474, 4.198, 19.188], [0.079, 3.412, 19.185]]}, "structure_relaxed_in_r2scan": {"lattice_angstrom": [[8.027, 0.0, 0.0], [0.0, 8.027, 0.0], [-1.7, 2.739, 35.522]], "species": ["Cu", "Cu", "Cu", "Cu", "Cu", "Cu", "Cu", "Cu", "Cu", "Cu", "Be", "Be", "Be", "Be", "Be", "Be", "Be", "Be", "Be", "Be", "Cu", "Cu", "Cu", "Cu", "Cu", "Cu", "Cu", "Cu", "Cu", "Cu", "Ge", "Ge", "Ge", "Ge", "Ge", "Ge", "Ge", "Ge", "Ge", "Ge", "Ge", "Ge", "Ge", "Ge", "Ge", "Ge", "Ge", "Ge", "Ge", "Ge", "Ge", "Ge", "Ge", "Ge", "Ge", "Ge", "Ge", "Ge", "Ge", "Ge", "Ge", "Ge", "Ge", "Ge", "Ge", "Ge", "Ge", "Ge", "Ge", "Ge", "Ge", "Ge", "Ge", "Ge", "Ge", "Ge", "Ge", "Ge", "Ge", "Ge", "Ge", "Ge", "Ge", "Ge", "Ge", "Ge", "Ge", "Ge", "Ge", "Ge", "Cu", "Cu", "Cu", "Cu", "Cu", "Cu", "Cu", "Cu", "Cu", "Cu", "Be", "Be", "Be", "Be", "Be", "Be", "Be", "Be", "Be", "Be", "Cu", "Cu", "Cu", "Cu", "Cu", "Cu", "Cu", "Cu", "Cu", "Cu", "Be", "Be", "Be", "Be", "Be", "Be", "Be", "Be", "Be", "Be", "Cu", "Cu", "Cu", "Cu", "Cu", "Cu", "Cu", "Cu", "Cu", "Cu", "Be", "Be", "Be", "Be", "Be", "Be", "Be", "Be", "Be", "Be"], "cartesian_positions_angstrom": [[7.386, 3.864, -14.896], [3.372, 7.878, -14.896], [0.98, 7.066, -14.888], [4.993, 3.052, -14.887], [5.789, 0.656, -14.85], [1.776, 4.669, -14.849], [0.17, 1.451, -14.817], [4.184, 5.465, -14.816], [6.59, 6.263, -14.785], [2.576, 2.249, -14.784], [2.576, 6.285, -13.39], [0.942, 3.101, -13.394], [4.956, 7.115, -13.394], [6.59, 2.271, -13.389], [1.748, 0.599, -13.374], [5.762, 4.612, -13.374], [4.205, 1.44, -13.369], [0.191, 5.453, -13.368], [3.415, 3.854, -13.349], [7.429, 7.868, -13.348], [2.568, 2.244, -12.009], [6.582, 6.257, -12.008], [3.369, 7.9, -11.933], [1.786, 4.658, -11.915], [7.382, 3.886, -11.932], [5.799, 0.645, -11.914], [4.986, 3.009, -11.87], [0.973, 7.022, -11.869], [4.195, 5.467, -11.916], [0.181, 1.453, -11.914], [6.659, 2.046, -10.011], [2.646, 6.059, -10.011], [1.438, 2.041, -9.895], [5.449, 6.055, -9.895], [1.996, 4.079, -8.575], [6.009, 0.065, -8.576], [6.035, 4.02, -8.574], [2.022, 8.033, -8.574], [4.011, 3.943, -7.138], [8.024, 7.957, -7.138], [0.005, 4.092, -7.11], [4.019, 0.079, -7.109], [4.021, 6.017, -5.741], [4.006, 2.017, -5.64], [-0.007, 6.03, -5.64], [0.008, 2.004, -5.741], [6.02, 2.007, -4.257], [6.02, 6.02, -4.257], [2.007, 2.007, -4.257], [2.007, 6.02, -4.257], [6.02, 4.013, -2.838], [6.02, 8.027, -2.838], [2.007, 4.013, -2.838], [2.007, 8.027, -2.838], [0.0, 0.0, -1.419], [0.0, 4.013, -1.419], [4.013, 0.0, -1.419], [4.013, 4.013, -1.419], [0.0, 2.007, 0.0], [0.0, 6.02, 0.0], [4.013, 2.007, 0.0], [4.013, 6.02, 0.0], [2.007, 6.02, 1.419], [2.007, 2.007, 1.419], [6.02, 6.02, 1.419], [6.02, 2.007, 1.419], [2.007, 8.027, 2.838], [2.007, 4.013, 2.838], [6.02, 8.027, 2.838], [6.02, 4.013, 2.838], [4.013, 4.013, 4.257], [4.013, 0.0, 4.257], [8.027, 4.013, 4.257], [8.027, 0.0, 4.257], [4.008, 6.012, 5.743], [4.023, 2.015, 5.636], [8.036, 6.028, 5.636], [8.021, 1.999, 5.743], [2.088, 2.01, 7.106], [6.101, 6.023, 7.105], [1.931, 6.027, 7.139], [5.944, 2.013, 7.138], [2.008, 4.003, 8.568], [6.021, 8.016, 8.568], [2.065, 8.046, 8.575], [6.078, 4.033, 8.575], [4.044, 4.62, 9.886], [0.031, 0.605, 9.886], [4.043, 7.364, 10.002], [0.03, 3.35, 10.001], [6.484, 4.185, 11.835], [2.471, 0.172, 11.835], [7.3, 1.774, 11.909], [4.852, 0.978, 11.868], [0.839, 4.992, 11.868], [3.286, 5.788, 11.91], [1.7, 2.601, 11.926], [5.713, 6.614, 11.928], [4.079, 3.396, 11.967], [0.066, 7.409, 11.968], [5.692, 2.571, 13.322], [1.678, 6.584, 13.322], [3.273, 1.76, 13.336], [7.287, 5.773, 13.336], [6.456, 0.201, 13.352], [2.442, 4.213, 13.352], [0.064, 3.401, 13.367], [0.929, 0.99, 13.367], [4.077, 7.415, 13.367], [4.942, 5.002, 13.367], [0.069, 7.404, 14.766], [4.083, 3.391, 14.766], [3.288, 5.799, 14.787], [7.301, 1.786, 14.789], [4.884, 0.977, 14.836], [0.87, 4.99, 14.836], [2.486, 0.181, 14.852], [6.5, 4.194, 14.852], [1.682, 2.592, 14.85], [5.696, 6.606, 14.849], [6.518, 0.187, 16.297], [4.093, 7.384, 16.305], [1.669, 6.598, 16.276], [7.308, 5.825, 16.284], [5.682, 2.584, 16.277], [3.295, 1.812, 16.284], [0.85, 0.973, 16.294], [4.863, 4.986, 16.294], [2.505, 4.201, 16.297], [0.08, 3.371, 16.306], [4.893, 0.986, 17.72], [2.482, 0.18, 17.709], [0.072, 7.399, 17.775], [5.698, 6.599, 17.753], [4.085, 3.386, 17.775], [1.685, 2.586, 17.752], [7.294, 1.786, 17.771], [3.281, 5.8, 17.771], [0.88, 4.999, 17.72], [6.495, 4.194, 17.709], [6.475, 0.187, 19.197], [4.078, 7.431, 19.188], [1.674, 6.6, 19.215], [7.316, 5.771, 19.21], [5.687, 2.586, 19.214], [3.302, 1.757, 19.21], [0.898, 0.971, 19.19], [4.91, 4.984, 19.19], [2.462, 4.201, 19.198], [0.066, 3.418, 19.187]]}}, {"contact_face": "(110)", "contact_strains_percent": [6.2, 0.1], "area_angstrom2": 64.4, "formula": "Be42Cu42Ge64", "electron_barrier_eV": 0.59, "hole_barrier_eV": 0.06, "interface_energy_J_per_m2": 1.24, "k_mesh": [4, 4, 1], "largest_force_eV_per_angstrom": 0.027, "relaxation_settled": true, "thickest_mixed_layer_angstrom": 0.0, "contact_atoms": 84, "contact_atoms_over_3.6_angstrom_from_the_semiconductors": 64, "structure_from_the_learned_potential": {"lattice_angstrom": [[8.027, 0.0, 0.0], [0.0, 8.027, 0.0], [3.998, -2.018, 36.469]], "species": ["Cu", "Cu", "Cu", "Cu", "Cu", "Cu", "Be", "Be", "Be", "Be", "Be", "Be", "Cu", "Cu", "Be", "Be", "Be", "Be", "Be", "Be", "Cu", "Cu", "Cu", "Cu", "Ge", "Ge", "Ge", "Ge", "Ge", "Ge", "Ge", "Ge", "Ge", "Ge", "Ge", "Ge", "Ge", "Ge", "Ge", "Ge", "Ge", "Ge", "Ge", "Ge", "Ge", "Ge", "Ge", "Ge", "Ge", "Ge", "Ge", "Ge", "Ge", "Ge", "Ge", "Ge", "Ge", "Ge", "Ge", "Ge", "Ge", "Ge", "Ge", "Ge", "Ge", "Ge", "Ge", "Ge", "Ge", "Ge", "Ge", "Ge", "Ge", "Ge", "Ge", "Ge", "Ge", "Ge", "Ge", "Ge", "Ge", "Ge", "Ge", "Ge", "Ge", "Ge", "Ge", "Ge", "Cu", "Cu", "Cu", "Cu", "Be", "Be", "Be", "Be", "Be", "Be", "Cu", "Cu", "Be", "Be", "Be", "Be", "Be", "Be", "Cu", "Cu", "Cu", "Cu", "Cu", "Cu", "Cu", "Be", "Cu", "Be", "Cu", "Be", "Cu", "Be", "Cu", "Be", "Cu", "Be", "Cu", "Be", "Cu", "Be", "Cu", "Be", "Cu", "Be", "Cu", "Be", "Cu", "Be", "Cu", "Be", "Cu", "Be", "Cu", "Be", "Cu", "Be", "Cu", "Be", "Cu", "Be"], "cartesian_positions_angstrom": [[0.02, 6.707, -15.243], [4.035, 6.707, -15.242], [0.022, 1.327, -15.242], [4.034, 1.327, -15.243], [4.03, 4.016, -15.19], [0.016, 4.017, -15.19], [2.027, 2.645, -15.15], [6.04, 5.388, -15.149], [6.04, 2.644, -15.149], [2.027, 5.389, -15.148], [2.029, 8.028, -15.097], [6.043, 8.03, -15.096], [6.026, 4.017, -13.377], [2.012, 4.017, -13.377], [4.017, 2.676, -13.358], [8.03, 2.677, -13.358], [8.03, 5.354, -13.359], [4.017, 5.353, -13.358], [8.028, 8.03, -13.343], [4.015, 8.031, -13.343], [2.01, 1.377, -13.272], [6.022, 6.658, -13.269], [6.024, 1.378, -13.27], [2.01, 6.657, -13.268], [4.018, 6.64, -11.387], [8.032, 6.64, -11.386], [8.036, 1.395, -11.385], [4.022, 1.395, -11.385], [2.014, 1.874, -9.975], [6.026, 6.163, -9.976], [6.028, 1.874, -9.975], [2.013, 6.163, -9.976], [6.026, 4.019, -8.7], [2.012, 4.019, -8.7], [6.028, 8.031, -8.39], [2.014, 8.031, -8.39], [4.018, 4.016, -7.211], [8.031, 4.016, -7.211], [4.02, 8.03, -7.015], [8.033, 8.03, -7.015], [4.014, 5.986, -5.684], [4.014, 2.047, -5.683], [0.001, 5.986, -5.683], [0.001, 2.046, -5.683], [6.02, 2.007, -4.257], [6.02, 6.02, -4.257], [2.007, 2.007, -4.257], [2.007, 6.02, -4.257], [6.02, 4.013, -2.838], [6.02, 8.027, -2.838], [2.007, 4.013, -2.838], [2.007, 8.027, -2.838], [0.0, 0.0, -1.419], [0.0, 4.013, -1.419], [4.013, 0.0, -1.419], [4.013, 4.013, -1.419], [0.0, 2.007, 0.0], [0.0, 6.02, 0.0], [4.013, 2.007, 0.0], [4.013, 6.02, 0.0], [2.007, 6.02, 1.419], [2.007, 2.007, 1.419], [6.02, 6.02, 1.419], [6.02, 2.007, 1.419], [2.007, 8.027, 2.838], [2.007, 4.013, 2.838], [6.02, 8.027, 2.838], [6.02, 4.013, 2.838], [4.013, 4.013, 4.257], [4.013, 0.0, 4.257], [8.027, 4.013, 4.257], [8.027, 0.0, 4.257], [4.009, 6.019, 5.622], [4.012, 2.006, 5.759], [8.022, 6.019, 5.622], [8.025, 2.006, 5.759], [2.001, 6.016, 6.992], [6.014, 6.016, 6.992], [2.004, 2.003, 7.254], [6.017, 2.003, 7.254], [2.001, 7.898, 8.557], [2.0, 4.133, 8.557], [6.015, 7.898, 8.557], [6.014, 4.133, 8.557], [8.021, 7.408, 9.964], [4.007, 7.408, 9.964], [8.019, 4.621, 9.968], [4.006, 4.62, 9.967], [6.012, 4.638, 11.849], [6.01, 7.39, 11.849], [1.998, 4.639, 11.85], [1.998, 7.39, 11.851], [4.004, 6.014, 11.922], [8.017, 6.015, 11.922], [4.004, 3.335, 11.942], [8.018, 3.336, 11.943], [4.004, 0.663, 11.943], [8.017, 0.661, 11.944], [1.999, 2.001, 11.967], [6.012, 2.001, 11.967], [6.03, 6.013, 13.674], [2.017, 6.013, 13.676], [6.029, 0.625, 13.731], [6.027, 3.374, 13.731], [2.014, 3.373, 13.731], [2.015, 0.626, 13.731], [0.004, 2.0, 13.776], [4.018, 2.0, 13.776], [4.02, 4.692, 13.827], [4.023, 7.335, 13.828], [0.007, 4.693, 13.827], [0.01, 7.334, 13.829], [2.01, 7.342, 15.636], [4.016, 6.012, 15.691], [6.023, 7.342, 15.636], [0.003, 6.012, 15.691], [2.01, 2.0, 15.614], [4.016, 0.67, 15.657], [6.023, 2.0, 15.613], [0.003, 0.67, 15.657], [2.01, 4.685, 15.636], [4.017, 3.328, 15.656], [6.023, 4.685, 15.635], [0.003, 3.327, 15.656], [0.003, 7.362, 17.527], [2.01, 6.012, 17.526], [4.016, 7.362, 17.527], [6.023, 6.012, 17.525], [0.003, 2.0, 17.526], [2.01, 0.668, 17.525], [4.017, 2.0, 17.526], [6.024, 0.668, 17.525], [0.003, 4.664, 17.527], [2.01, 3.33, 17.525], [4.016, 4.664, 17.527], [6.023, 3.33, 17.524], [6.023, 7.342, 19.416], [0.003, 6.011, 19.362], [2.009, 7.342, 19.417], [4.016, 6.012, 19.362], [6.023, 2.0, 19.439], [0.003, 0.671, 19.394], [2.01, 2.0, 19.439], [4.017, 0.671, 19.395], [6.023, 4.683, 19.417], [0.003, 3.326, 19.395], [2.01, 4.683, 19.417], [4.016, 3.326, 19.395]]}, "structure_relaxed_in_r2scan": {"lattice_angstrom": [[8.027, 0.0, 0.0], [0.0, 8.027, 0.0], [4.009, -2.015, 36.499]], "species": ["Cu", "Cu", "Cu", "Cu", "Cu", "Cu", "Be", "Be", "Be", "Be", "Be", "Be", "Cu", "Cu", "Be", "Be", "Be", "Be", "Be", "Be", "Cu", "Cu", "Cu", "Cu", "Ge", "Ge", "Ge", "Ge", "Ge", "Ge", "Ge", "Ge", "Ge", "Ge", "Ge", "Ge", "Ge", "Ge", "Ge", "Ge", "Ge", "Ge", "Ge", "Ge", "Ge", "Ge", "Ge", "Ge", "Ge", "Ge", "Ge", "Ge", "Ge", "Ge", "Ge", "Ge", "Ge", "Ge", "Ge", "Ge", "Ge", "Ge", "Ge", "Ge", "Ge", "Ge", "Ge", "Ge", "Ge", "Ge", "Ge", "Ge", "Ge", "Ge", "Ge", "Ge", "Ge", "Ge", "Ge", "Ge", "Ge", "Ge", "Ge", "Ge", "Ge", "Ge", "Ge", "Ge", "Cu", "Cu", "Cu", "Cu", "Be", "Be", "Be", "Be", "Be", "Be", "Cu", "Cu", "Be", "Be", "Be", "Be", "Be", "Be", "Cu", "Cu", "Cu", "Cu", "Cu", "Cu", "Cu", "Be", "Cu", "Be", "Cu", "Be", "Cu", "Be", "Cu", "Be", "Cu", "Be", "Cu", "Be", "Cu", "Be", "Cu", "Be", "Cu", "Be", "Cu", "Be", "Cu", "Be", "Cu", "Be", "Cu", "Be", "Cu", "Be", "Cu", "Be", "Cu", "Be", "Cu", "Be"], "cartesian_positions_angstrom": [[0.012, 6.701, -15.271], [4.026, 6.701, -15.271], [0.013, 1.33, -15.271], [4.026, 1.33, -15.271], [4.025, 4.015, -15.2], [0.012, 4.015, -15.2], [2.02, 2.642, -15.18], [6.034, 5.389, -15.179], [6.033, 2.642, -15.18], [2.02, 5.389, -15.18], [2.02, 8.028, -15.103], [6.034, 8.029, -15.103], [6.027, 4.015, -13.398], [2.014, 4.015, -13.398], [4.02, 2.657, -13.379], [8.033, 2.657, -13.379], [8.033, 5.373, -13.379], [4.02, 5.373, -13.379], [8.033, 8.03, -13.391], [4.02, 8.03, -13.391], [2.013, 1.373, -13.308], [6.026, 6.658, -13.307], [6.026, 1.374, -13.307], [2.013, 6.657, -13.306], [4.019, 6.673, -11.381], [8.033, 6.673, -11.381], [8.032, 1.359, -11.381], [4.019, 1.359, -11.381], [2.012, 1.866, -9.962], [6.025, 6.166, -9.962], [6.026, 1.866, -9.962], [2.012, 6.166, -9.962], [6.024, 4.016, -8.676], [2.01, 4.016, -8.676], [6.024, 8.029, -8.38], [2.011, 8.029, -8.38], [4.016, 4.016, -7.198], [8.03, 4.016, -7.198], [4.017, 8.028, -7.007], [8.03, 8.028, -7.007], [4.014, 5.984, -5.68], [4.014, 2.046, -5.68], [0.001, 5.984, -5.68], [0.001, 2.046, -5.68], [6.02, 2.007, -4.257], [6.02, 6.02, -4.257], [2.007, 2.007, -4.257], [2.007, 6.02, -4.257], [6.02, 4.013, -2.838], [6.02, 8.027, -2.838], [2.007, 4.013, -2.838], [2.007, 8.027, -2.838], [0.0, 0.0, -1.419], [0.0, 4.013, -1.419], [4.013, 0.0, -1.419], [4.013, 4.013, -1.419], [0.0, 2.007, 0.0], [0.0, 6.02, 0.0], [4.013, 2.007, 0.0], [4.013, 6.02, 0.0], [2.007, 6.02, 1.419], [2.007, 2.007, 1.419], [6.02, 6.02, 1.419], [6.02, 2.007, 1.419], [2.007, 8.027, 2.838], [2.007, 4.013, 2.838], [6.02, 8.027, 2.838], [6.02, 4.013, 2.838], [4.013, 4.013, 4.257], [4.013, 0.0, 4.257], [8.027, 4.013, 4.257], [8.027, 0.0, 4.257], [4.01, 6.02, 5.615], [4.011, 2.006, 5.749], [8.024, 6.02, 5.615], [8.024, 2.006, 5.749], [2.003, 6.017, 6.98], [6.017, 6.017, 6.98], [2.004, 2.004, 7.234], [6.017, 2.004, 7.234], [2.002, 7.892, 8.544], [2.002, 4.141, 8.544], [6.015, 7.892, 8.544], [6.016, 4.141, 8.544], [8.021, 7.374, 9.958], [4.008, 7.374, 9.958], [8.022, 4.657, 9.957], [4.009, 4.657, 9.957], [6.013, 4.642, 11.878], [6.013, 7.386, 11.88], [2.0, 4.642, 11.879], [2.0, 7.386, 11.88], [4.006, 6.014, 11.964], [8.02, 6.014, 11.964], [4.006, 3.357, 11.954], [8.02, 3.357, 11.954], [4.006, 0.644, 11.955], [8.02, 0.644, 11.955], [2.001, 2.001, 11.971], [6.015, 2.001, 11.971], [6.024, 6.014, 13.675], [2.011, 6.014, 13.675], [6.024, 0.627, 13.752], [6.024, 3.374, 13.752], [2.01, 3.374, 13.752], [2.01, 0.628, 13.752], [0.002, 2.001, 13.774], [4.016, 2.001, 13.774], [4.016, 4.686, 13.844], [4.017, 7.341, 13.845], [0.003, 4.687, 13.845], [0.004, 7.341, 13.845], [2.009, 7.331, 15.633], [4.015, 6.013, 15.706], [6.022, 7.331, 15.633], [0.002, 6.013, 15.706], [2.009, 2.001, 15.593], [4.016, 0.682, 15.665], [6.022, 2.001, 15.592], [0.002, 0.682, 15.665], [2.009, 4.696, 15.634], [4.016, 3.318, 15.665], [6.022, 4.696, 15.633], [0.002, 3.318, 15.665], [0.003, 7.365, 17.535], [2.01, 6.014, 17.535], [4.017, 7.365, 17.535], [6.023, 6.014, 17.535], [0.004, 2.0, 17.535], [2.01, 0.687, 17.535], [4.017, 2.0, 17.535], [6.023, 0.687, 17.535], [0.004, 4.661, 17.536], [2.01, 3.313, 17.535], [4.017, 4.662, 17.535], [6.023, 3.313, 17.535], [6.025, 7.331, 19.437], [0.004, 6.014, 19.365], [2.011, 7.331, 19.437], [4.018, 6.014, 19.365], [6.025, 2.0, 19.478], [0.004, 0.682, 19.406], [2.011, 2.0, 19.478], [4.018, 0.682, 19.406], [6.025, 4.696, 19.437], [0.004, 3.318, 19.406], [2.011, 4.696, 19.437], [4.018, 3.318, 19.406]]}}], "notes_on_the_results": {"notes": ["the search could add or remove atoms at the chemical potentials given, as if from a reservoir, and the interface energy includes what that gained; had the two crystals been their only source, with pure elements left over, the same cells would give 1.36 J/m², or less if those elements reacted in turn"]}, "run_times": ["structure search with the learned potential PET-MAD, 3 runs (148 to 161 atoms): 799 to 1,161 s each on 16 vCPUs (AMD EPYC).", "r²SCAN relaxation in our DFT code, 3 runs (148 to 161 atoms): 188 to 278 s each on 16 vCPUs (AMD EPYC, Intel Xeon).", "r²SCAN single point in our DFT code (161 atoms): 1,072 s on 16 vCPUs (AMD EPYC).", "r²SCAN single point in our DFT code, 2 runs (148 to 150 atoms): 275 to 407 s each on 16 vCPUs (Intel Xeon)."]}